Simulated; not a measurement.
{"formula": "DyAs", "space_group": "Fm-3m", "property": "Bader charges", "method": {"name": "r²SCAN, with Bader's analysis of the density", "program": "our DFT code", "known_error": "In our tests on ten compounds of lanthanides with 4f in the core, our DFT code's charge on the lanthanide was 0.03 to 0.08 e higher than VASP's, and no other element's differed by more."}, "notes": ["A Bader charge is not an oxidation state: in a salt it's usually smaller, and in an alloy it also counts how the atoms share the space.", "Our own script averages the atoms' charges, and gives any maximum of the density on a bond between two like atoms of a non-metal or metalloid to those atoms.", "Electrons between the atoms, as in an electride, count as an atom's unless the density has a maximum there.", "The remaining notes are on the crystal's structure and ground state.", "Dy is calculated as trivalent, with its 4f electrons held in the core, so their moment and levels are left out. Its PAW file is pslibrary's, regenerated with an added f projector that was set by agreement with VASP."], "values": {"mean_charges_e": {"Dy": 1.73, "As": -1.73}, "mean_basin_volumes_Å3": {"Dy": 16.8, "As": 32.0}}, "structure": {"cell": {"a": 5.803}, "sites": [["Dy", "4a", 0, 0, 0], ["As", "4b", 0.5, 0.5, 0.5]], "relaxed_in": "r²SCAN", "starting_structure": "a measured one from the Crystallography Open Database"}, "ground_state": {"method": "r²SCAN", "program": "our DFT code", "energy_above_hull_meV_per_atom": 0, "magnetic_order_without_4f_moments": "none"}, "run_times": {"this_property": ["Our DFT code, r²SCAN single point with Bader charges (2 atoms, 16×16×16 k-mesh): 5 s on 4 vCPUs (AMD EPYC)."]}}